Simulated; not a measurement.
{"formula": "Sr8MgAu2", "space_group": "C2/m", "property": "Bader charges", "method": {"name": "r²SCAN, with Bader's analysis of the density", "program": "our DFT code", "known_error": "In our tests on over 100 crystals, our DFT code's and VASP's mean charges of an element differed by 0.01 e in the median, and by about 0.3 e at most, in perchlorates, where our DFT code's match a calculation with all the electrons."}, "notes": ["A Bader charge is not an oxidation state: in a salt it's usually smaller, and in an alloy it also counts how the atoms share the space.", "Our own script averages the atoms' charges, and gives any maximum of the density on a bond between two like atoms of a non-metal or metalloid to those atoms.", "Electrons between the atoms, as in an electride, count as an atom's unless the density has a maximum there.", "The values leave out spin–orbit coupling."], "structure": {"cell": {"a": 10.125, "b": 14.625, "c": 6.315, "beta": 103.47}, "sites": [["Sr", "4g", 0, 0.2483, 0], ["Sr", "4i", 0.3789, 0, 0.2043], ["Sr", "8j", 0.1944, 0.133, 0.5877], ["Mg", "2a", 0, 0, 0], ["Au", "4h", 0, 0.3151, 0.5]], "relaxed_in": "r²SCAN", "starting_structure": "a calculated one from the Alexandria database"}, "values": {"mean_charges_e": {"Sr": 0.97, "Mg": -2.35, "Au": -2.72}, "mean_basin_volumes_Å3": {"Sr": 31.1, "Mg": 80.4, "Au": 62.8}}, "ground_state": {"method": "r²SCAN", "program": "our DFT code", "energy_above_hull_meV_per_atom": 59, "magnetic_order": "none"}, "run_times": {"this_property": ["Our DFT code, r²SCAN single point with Bader charges (11 atoms, 200 k-points): 16 s on 16 vCPUs (AMD EPYC)."]}}